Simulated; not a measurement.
{"formula": "CrPuO3", "space_group": "Pnma", "property": "refractive index and optical absorption", "method": {"name": "r²SCAN+U by independent particles, moved to HSE06's gap, without excitons, local fields, phonons or spin–orbit coupling", "program": "dft", "known_error": "We have no test on magnets, and in our tests on 54 other crystals with direct gaps over 1.2 eV, it missed the refractive index measured below the gap by 3% on average."}, "notes": ["Spin–orbit coupling, which is left out, splits a partly filled f shell, and may change the gap and this spectrum markedly.", "HSE06 can hold up moments and open a false gap in a compound that is really a metal, as many with one d electron or a mixed valence are.", "The onsets share the error of HSE06's gap. We have no test on such magnets, and in our tests on four magnetic dioxides of actinides HSE06 missed the measured gap by 0.3 eV on average.", "The remaining notes are on the crystal's structure and ground state.", "A partly filled 5f shell has several states in r²SCAN, and a calculation can end in one that is up to 0.1 eV per atom above the lowest, with another gap and another ranking of the magnetic orders.", "r²SCAN puts the filled 5f levels of plutonium too high and the empty ones too low, so the real gap may be much wider than r²SCAN's, as it was by 1.5 to 2 eV in our tests of three dioxides.", "r²SCAN+U can choose the wrong magnetic order, or give one to a crystal that really has none."], "caution": "Some of these results are doubtful; see the notes after them.", "structure": {"cell": {"a": 5.468, "b": 7.697, "c": 5.447}, "sites": [["Cr", "4a", 0, 0, 0], ["Pu", "4c", 0.0332, 0.25, 0.497], ["O", "4c", 0.4845, 0.25, 0.5715], ["O", "8d", 0.2013, 0.535, 0.7013]], "relaxed_in": "r²SCAN+U (U = 1 eV on Cr)", "starting_structure": "a calculated one from the Open Quantum Materials Database"}, "values": {"refractive_index_at_long_wavelengths": 2.27, "electronic_permittivity": 5.17, "refractive_index_at_589_nm": 2.37, "refractive_index_at_589_nm_by_polarisation": {"along a": 2.36, "along b": 2.39, "along c": 2.35}, "birefringence_at_long_wavelengths": 0.031, "birefringence_at_589_nm": 0.039, "abbe_number": null, "onset_of_direct_absorption_at_1_per_μm_eV": 2.82, "onset_above_band_gap_eV": 0.23, "onset_of_direct_absorption_at_10_per_μm_eV": 3.13, "direct_absorption_at_589_nm_per_μm": 0, "efficiency_of_an_ideal_solar_cell_0.5_μm_thick_by_direct_absorption_percent": 7.6}, "ground_state": {"method": "r²SCAN+U", "program": "dft", "energy_above_hull_meV_per_atom": 0, "magnetic_order": "ferrimagnetic", "kind_of_order_is_decided_in_this_method": false}, "notes_on_the_results": {"notes": ["Every transition is moved up by 2.24 eV, which makes the least direct gap 2.60 eV, as in HSE06. That is also its band gap.", "The transition across r²SCAN+U's least direct gap, at Γ, is forbidden or nearly so: its Kane energy 2|p|²/m is under 0.01 eV. No transition at that point up to 3.0 eV higher has a mean Kane energy of 1 eV.", "Some polarisation reaches 1 per μm at 2.70 eV, and at 2.91 eV all of them do, a spread of 0.21 eV. By axis, it is first reached at 2.70 eV along a, 2.81 eV along b and 2.85 eV along c.", "Up to 10 eV, the mean ε₂, smoothed, has peaks of 2.0 at 3.3 eV, 2.2 at 6.0 eV, 4.9 at 7.1 eV and 6.0 at 8.6 eV.", "The mean index rises by 0.1080 from 656 to 486 nm, for an Abbe number of 12.7, which doesn't count, since the crystal absorbs at or near those wavelengths.", "Sunlight (AM1.5G) offers 5.1 mA/cm² above the band gap of 2.60 eV, of which a film 500 nm thick on a mirror, with no reflection at its front, absorbs 3.6. With only the radiative loss of a perfect absorber with that gap, a film's efficiency would be 7.6%. That is as uncertain as the absorption near the edge.", "The shift exceeds the gap that it corrects, so the strength of the absorption near the edge is uncertain. Where that absorption is strong, the index is uncertain too, even at long wavelengths. In a magnet one shift for all transitions is crude, and those within an ion's own shell, which colour many such crystals, are missing. Its magnetic order, with its orbitals, has less symmetry than the given structure, and so adds to any difference between polarisations. Domains, or warmth, would average that part out. With Pu, spin–orbit coupling could lower the edge by anything from almost nothing to about 1.2 eV, depending on which states form it. If p, d or f levels of Pu form a band edge, spin–orbit coupling mixes them, which can brighten a weak or forbidden transition, though not one that parity forbids, and can shrink the spread between polarisations. r²SCAN+U misplaces the f levels of Pu, so the transitions from or to them are unreliable.", "The order of its spins splits polarisations that the given structure makes alike, so the spread of the onsets is unsure, and the birefringence may owe something to that order.", "The remaining notes are on the crystal's structure and ground state.", "The lowest calculated mixture of competing phases rests on the fitted energy of Cr, with which that metal's compounds are usually off by 0.1 eV for each of its atoms, and seldom by over 0.3. Alloys and other metal-rich compounds of Cr are left out in r²SCAN+U, and one of them might lower the mixture.", "The ground state's moments on plutonium are the spins alone, without the orbital moments that spin–orbit coupling brings. The real moments on plutonium, and their order, may be quite different, or they may vanish.", "The magnetic order is undecided, since the lowest states are too close to rank with confidence.", "The gap depends on the order: in r²SCAN+U and on the same k-points, another state, with opposed spins and no net moment, has a gap that is 0.30 eV wider."]}, "run_times": {"this_property": ["HSE06 single point with band energies, 2 runs (20 atoms, 36 k-points, bands at 6 k-points, spin-polarised): 8.3 to 9.7 min each on 16 vCPUs (AMD EPYC).", "PBEsol+U single point, 2 runs (20 atoms, 12 k-points, spin-polarised): 15 to 23 s each on 4 vCPUs (AMD EPYC).", "PBEsol+U search for the lowest filling of the orbitals (20 atoms, 12 k-points, spin-polarised, light settings): 2.0 min on 4 vCPUs (AMD EPYC).", "r²SCAN+U single point with independent-particle optics, 2 runs (20 atoms, 200 k-points, spin-polarised): 2.0 min (1 k-point for the optics, 91 empty bands) and 17 min (122 empty bands) on 16 vCPUs (AMD EPYC).", "Together these used 10 vCPU-hours."]}}